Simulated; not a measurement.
{"material": "Im-3m Nb(110) on Pnma Ir₂Si(001)", "family": "joints between two conductors", "design": {"substrate": "Ir2Si", "film": "Nb", "fit": 1}, "method": "One abrupt interface between two stoichiometric slabs in vacuum, at 0 K, with the film strained to the substrate. Indices are on the axes of each space group's standard setting. Each crystal was relaxed beforehand in r²SCAN+rVV10 in VASP. The learned potential PET-MAD ranked its faces and endings, and with D3 chose the arrangement, and but for magnetic metals and some other magnets set the film's thinning and inner displacements and each slab's far face, which DFT holds as they are. r²SCAN+rVV10 in our DFT code (PAW, 480 eV, dipole correction) relaxed up to 6 Å on each side of the interface, and the same atoms of each slab alone, for up to three pairs of endings. The values are those of the pair with the highest work of separation less the cost of its two cuts, which is the potential's less what the bare slabs gain in DFT.", "check_against_measurements": {"summary": "The works were compared with published values for 30 pairs. The 6 pairs of solid elements, whose values rest on estimated surface energies, were 0.27 J/m² off (root mean square), but the 24 of a metal on a carbide, nitride or boride, mostly measured as liquid drops and then raised by 28% (the median by which the solid metals' calculated surface energies exceed their liquids' measured surface tensions), were 1.3 J/m² too high on average, and their differences hardly beat predicting none (1.15 against 1.26 J/m²). The work functions of 41 faces, nearly all of elements, were 0.31 eV off, and 0.11 eV too low on average. Works between other compounds, and the distance, are unchecked. About a fifth of the library was added after this comparison: most of its magnets, ordered alloys and semimetals, every crystal of over 24 atoms, and those with Pr, Nd or a noble gas.", "properties": {"work of separation": {"bar": "missed, with an error in a change of 1.18 J/m², against a bar of 0.45 and 1.44 for predicting no change", "least_change_taken_as_resolved": "1.45 J/m²"}, "contact potential": {"bar": "missed, with an error in a change of 0.41 eV, against a bar of 0.30 and 0.82 for predicting no change", "least_change_taken_as_resolved": "0.45 eV"}}}, "warnings": ["Nothing tests how far the two crystals would react in time, or whether this interface could be grown. Other faces, endings or oxygen contents can give very different values."], "substrate": {"formula": "Ir2Si", "space_group": "Pnma", "lattice_lengths_A": [5.265, 3.976, 7.646], "face": "(001)", "cells_in_the_ending": 1, "outer_planes_before_relaxing": "IrSi, Ir at 1.0 Å, Ir at 1.7 Å, IrSi at 2.6 Å", "on_the_relaxed_bare_face": "each element's outermost atom lies at a depth of 0.0 Å for Ir and 0.1 Å for Si", "bare_work_function_eV": 5.11}, "film": {"formula": "Nb", "space_group": "Im-3m", "lattice_lengths_A": [3.294, 3.294, 3.294], "face": "(110)", "cells_in_the_ending": 1, "outer_planes_before_relaxing": "Nb, Nb at 2.3 Å", "note": "The lattice lengths are the unstrained crystal's, and the bare levels the strained film's.", "bare_work_function_eV": 4.61}, "fit": "8 cells of Nb(110) on 3 of Ir₂Si(001), with [001] along [1-10], in 62.8 Å² and 112 atoms; the film is strained by +4.5% and −2.1% in the plane and −1.7% along its normal", "values": {"work_of_separation_J_per_m2": 5.07, "shortest_distance_across_A": 2.54, "contact_potential_eV": -0.5}, "standard_errors": {}, "definitions": {"work_of_separation_J_per_m2": "The energy to part the interface into two relaxed slabs, with the film still strained.", "shortest_distance_across_A": "The shortest distance between an atom of the substrate and one of the film.", "contact_potential_eV": "The film's work function less the substrate's, on the bare faces that join."}, "search": ["the learned potential PET-MAD, with D3's dispersion, relaxed 32 placings, and has a work of separation of 5.21 J/m² for this one", "Ir₂Si ends, before relaxing and in one cell of its face, in IrSi, Ir at 1.0 Å, Ir at 1.7 Å, IrSi at 2.6 Å"], "other_endings": [], "bonding": "shortest distance across 2.54 Å (Nb–Ir, the film's atom first); contacts within 1.17 times their covalent radii and 0.7 Å of both atoms' shortest: Nb–Ir 25.5 per nm² at 2.54–3.37 Å, Nb–Si 15.9 per nm² at 2.66–3.17 Å", "structure": {"cell_A": [[3.976, 5.265, 0.0], [-7.953, 5.265, 0.0], [0.0, 0.0, 38.4]], "symbols": "Ir Si Ir Ir Si Ir Ir Si Ir Ir Si Ir Ir Si Ir Ir Si Ir Ir Si Ir Ir Si Ir Ir Si Ir Ir Si Ir Ir Si Ir Ir Si Ir Ir Si Ir Ir Si Ir Ir Si Ir Ir Si Ir Ir Si Ir Ir Si Ir Ir Si Ir Ir Si Ir Ir Si Ir Ir Si Ir Ir Si Ir Ir Si Ir Nb Nb Nb Nb Nb Nb Nb Nb Nb Nb Nb Nb Nb Nb Nb Nb Nb Nb Nb Nb Nb Nb Nb Nb Nb Nb Nb Nb Nb Nb Nb Nb Nb Nb Nb Nb Nb Nb Nb Nb", "substrate_atoms": 72, "positions_from_the_learned_potential_A": [[-2.98, 6.91, 6.75], [-2.98, 9.32, 6.9], [-0.99, 5.34, 7.51], [-0.99, 8.05, 8.24], [-2.98, 6.83, 9.09], [-2.98, 9.66, 9.32], [-0.99, 6.11, 10.36], [-4.97, 3.7, 10.6], [-2.98, 7.76, 11.38], [-6.96, 5.14, 12.1], [-0.99, 6.35, 12.86], [-4.97, 3.48, 13.07], [-2.98, 7.05, 14.2], [-2.98, 9.45, 14.41], [-0.99, 5.39, 15.17], [-1.01, 8.02, 15.9], [-2.99, 6.81, 16.72], [-3.0, 9.69, 16.9], [-0.99, 6.1, 18.01], [-4.98, 3.67, 18.11], [-2.99, 7.77, 19.05], [-7.04, 5.23, 19.66], [-0.89, 6.61, 20.36], [-5.04, 3.74, 20.53], [1.0, 1.65, 6.75], [1.0, 4.06, 6.9], [-4.97, 5.34, 7.51], [-4.97, 8.05, 8.24], [0.99, 1.56, 9.09], [1.0, 4.4, 9.32], [-4.97, 6.11, 10.36], [-4.97, 8.96, 10.6], [1.0, 2.5, 11.38], [0.99, 5.14, 12.1], [-4.97, 6.35, 12.86], [-4.97, 8.74, 13.07], [0.99, 1.79, 14.2], [0.99, 4.18, 14.41], [-4.97, 5.39, 15.17], [-4.96, 8.02, 15.91], [1.01, 1.56, 16.71], [0.99, 4.44, 16.88], [-4.96, 6.08, 18.03], [-4.97, 8.99, 18.16], [1.02, 2.55, 19.0], [1.0, 5.23, 19.84], [-5.08, 6.4, 20.47], [-4.96, 8.81, 20.65], [1.0, 6.91, 6.75], [-2.98, 4.06, 6.9], [2.99, 5.34, 7.51], [-0.99, 2.78, 8.24], [0.99, 6.83, 9.09], [-2.98, 4.4, 9.32], [-0.99, 0.85, 10.36], [-0.99, 3.7, 10.6], [-2.98, 2.5, 11.38], [-2.98, 5.14, 12.1], [-0.99, 1.08, 12.86], [-0.99, 3.48, 13.07], [0.99, 7.05, 14.2], [-2.98, 4.18, 14.41], [2.98, 5.39, 15.17], [-0.99, 2.75, 15.89], [0.96, 6.84, 16.69], [-2.98, 4.42, 16.89], [-1.04, 0.9, 17.98], [-0.99, 3.7, 18.13], [-2.98, 2.59, 19.09], [-2.88, 5.31, 20.21], [-0.99, 1.07, 20.51], [-0.92, 3.46, 20.63], [-5.28, 7.61, 31.65], [-4.28, 8.93, 29.46], [-5.27, 7.62, 27.15], [-4.25, 8.96, 24.87], [-5.37, 7.6, 22.86], [-1.3, 4.98, 31.65], [-0.31, 6.3, 29.46], [-1.3, 4.99, 27.15], [-0.29, 6.36, 24.79], [-1.3, 5.11, 22.59], [1.68, 4.98, 31.65], [-1.3, 1.04, 29.46], [1.68, 4.99, 27.15], [-1.34, 1.02, 24.88], [1.64, 5.01, 22.54], [-7.26, 4.98, 31.65], [-6.27, 6.3, 29.46], [-7.26, 4.99, 27.15], [-6.28, 6.23, 24.93], [-7.23, 4.96, 22.37], [-2.29, 7.61, 31.65], [-5.28, 3.67, 29.46], [-2.29, 7.62, 27.15], [-5.29, 3.61, 24.8], [-2.48, 7.63, 22.32], [-3.29, 2.35, 31.65], [-2.29, 3.67, 29.46], [-3.29, 2.35, 27.15], [-2.31, 3.66, 24.81], [-3.15, 2.36, 22.21], [-0.31, 2.35, 31.65], [0.69, 3.67, 29.46], [-0.3, 2.35, 27.15], [0.67, 3.72, 24.94], [-0.3, 2.3, 22.78], [-4.28, 4.98, 31.65], [-3.29, 6.3, 29.46], [-4.28, 4.99, 27.15], [-3.26, 6.32, 24.87], [-4.22, 4.98, 22.69]], "relaxed_positions_A": [[-2.98, 6.91, 6.75], [-2.98, 9.32, 6.9], [-0.99, 5.34, 7.51], [-0.99, 8.05, 8.24], [-2.98, 6.83, 9.09], [-2.98, 9.66, 9.32], [-0.99, 6.11, 10.36], [-4.97, 3.7, 10.6], [-2.98, 7.76, 11.38], [-6.96, 5.14, 12.1], [-0.99, 6.35, 12.86], [-4.97, 3.48, 13.07], [-2.98, 7.05, 14.2], [-2.98, 9.45, 14.41], [-0.99, 5.39, 15.17], [-1.0, 8.02, 15.92], [-2.98, 6.81, 16.71], [-3.0, 9.7, 16.9], [-1.0, 6.09, 18.04], [-4.97, 3.71, 18.15], [-2.99, 7.79, 19.03], [-7.0, 5.21, 19.69], [-0.94, 6.57, 20.4], [-5.04, 3.66, 20.61], [1.0, 1.65, 6.75], [1.0, 4.06, 6.9], [-4.97, 5.34, 7.51], [-4.97, 8.05, 8.24], [0.99, 1.56, 9.09], [1.0, 4.4, 9.32], [-4.97, 6.11, 10.36], [-4.97, 8.96, 10.6], [1.0, 2.5, 11.38], [0.99, 5.14, 12.1], [-4.97, 6.35, 12.86], [-4.97, 8.74, 13.07], [0.99, 1.79, 14.2], [0.99, 4.18, 14.41], [-4.97, 5.39, 15.17], [-4.97, 8.02, 15.91], [1.0, 1.57, 16.72], [0.99, 4.43, 16.9], [-4.95, 6.1, 18.02], [-4.98, 8.99, 18.16], [1.02, 2.56, 19.04], [0.99, 5.23, 19.93], [-5.08, 6.4, 20.49], [-4.94, 8.8, 20.66], [1.0, 6.91, 6.75], [-2.98, 4.06, 6.9], [2.99, 5.34, 7.51], [-0.99, 2.78, 8.24], [0.99, 6.83, 9.09], [-2.98, 4.4, 9.32], [-0.99, 0.85, 10.36], [-0.99, 3.7, 10.6], [-2.98, 2.5, 11.38], [-2.98, 5.14, 12.1], [-0.99, 1.08, 12.86], [-0.99, 3.48, 13.07], [0.99, 7.05, 14.2], [-2.98, 4.18, 14.41], [2.98, 5.39, 15.17], [-1.0, 2.75, 15.91], [0.97, 6.84, 16.72], [-2.98, 4.41, 16.9], [-1.04, 0.9, 18.02], [-0.99, 3.69, 18.15], [-3.02, 2.58, 19.1], [-2.96, 5.3, 20.07], [-0.96, 1.05, 20.54], [-0.98, 3.43, 20.6], [-5.18, 7.59, 31.69], [-4.19, 8.91, 29.5], [-5.18, 7.6, 27.19], [-4.17, 8.93, 24.93], [-5.24, 7.59, 22.87], [-1.2, 4.96, 31.69], [-0.21, 6.28, 29.5], [-1.2, 4.96, 27.19], [-0.19, 6.33, 24.87], [-1.17, 5.05, 22.62], [1.78, 4.96, 31.69], [-1.2, 1.01, 29.5], [1.78, 4.96, 27.19], [-1.22, 1.03, 24.92], [1.78, 5.02, 22.63], [-7.17, 4.96, 31.69], [-6.18, 6.28, 29.5], [-7.17, 4.96, 27.19], [-6.18, 6.23, 24.96], [-7.14, 4.97, 22.43], [-2.2, 7.59, 31.69], [-5.18, 3.65, 29.5], [-2.2, 7.6, 27.19], [-5.18, 3.61, 24.88], [-2.34, 7.61, 22.5], [-3.19, 2.33, 31.69], [-2.2, 3.65, 29.5], [-3.19, 2.33, 27.19], [-2.2, 3.65, 24.87], [-3.1, 2.31, 22.35], [-0.21, 2.33, 31.69], [0.78, 3.65, 29.5], [-0.21, 2.33, 27.19], [0.77, 3.68, 24.98], [-0.16, 2.31, 22.77], [-4.19, 4.96, 31.69], [-3.19, 6.28, 29.5], [-4.19, 4.96, 27.19], [-3.16, 6.28, 24.92], [-4.11, 4.95, 22.66]], "largest_force_eV_per_A": 0.044}, "run_times": ["structure search with the learned potential PET-MAD and D3 (112 atoms): 160 s on 16 vCPUs (AMD EPYC).", "r²SCAN+rVV10 relaxation of a slab in our DFT code, 3 runs (40 to 112 atoms): 20 to 487 s each on 16 vCPUs (AMD EPYC, Intel Xeon).", "r²SCAN+rVV10 single point of a slab in our DFT code, 3 runs (40 to 112 atoms): 17 to 366 s each on 16 vCPUs (AMD EPYC)."]}